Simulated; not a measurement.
{"formula": "Ba4SrCa4", "space_group": "I4/mmm", "property": "magnetic ground state among collinear orders", "method": {"name": "r²SCAN", "program": "dft", "known_error": "On metals with no moment on V to Ni or in an f shell in our tests, it told rightly whether a magnet has a net moment or is an antiferromagnet in 4 of 7, gave moments to 7 of 18 that have no magnetic order, and made weak magnets' moments several times too large. Its competing phases and elements may have used any of our builds. Put on one zero, their energies agreed within 0.13 meV per atom in nine of ten, but about one magnetic run in fifty ended in another state."}, "notes": ["The moments are spins alone, and a site's is that within a sphere whose radius is about 0.4 of its atom's shortest bond."], "caution": "Some of these results are doubtful; see the notes after them.", "structure": {"cell": {"a": 12.674, "c": 6.176}, "sites": [["Ba", "8i", 0.3244, 0, 0], ["Sr", "2a", 0, 0, 0], ["Ca", "8h", 0.339, 0.339, 0]], "relaxed_in": "r²SCAN", "starting_structure": "a calculated one from the Alexandria database"}, "values": {"magnetic_order": "antiferromagnetic", "kind_of_order_is_decided_in_this_method": true, "net_moment_μB_per_formula_unit": 0.0}, "ground_state": {"method": "r²SCAN", "program": "dft", "energy_above_hull_meV_per_atom": 45}, "notes_on_the_results": {"notes": ["By their coarse meshes of k-points, the list's energies can be several meV off.", "Spins are opposed in half of the Ca–Ca pairs at 4.08 Å and in none of the Ba–Sr pairs at 4.11 Å. The spins form alternating (101) layers, 1.9 Å apart. Only some starts reach its moments, and DFT often gives such a metal moments that the real one lacks, so this one's may not be real.", "This is the lowest state found from 13 collinear starts. The list's distances and energies, per magnetic atom, are from rougher runs with fewer k-points, on the structure relaxed from parallel spins. The order that ends lowest has none at 4.31 Å and all at 6.24 Å opposed. With the two compared states relaxed and with the full k-points, this state lies 10.2 meV per magnetic atom below parallel spins. The atoms that count as magnetic here are half of the Ba, all of the Sr and all of the Ca.", "In its magnetic order, a distortion strains the crystal by up to 0.3% and shifts atoms by up to 0.01 Å, which is averaged out in the structure that is given."]}}